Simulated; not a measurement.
{"title": "The resistivity that dilute Zr adds to Mo", "method": "Plane-wave PAW DFT in our DFT code, at 570 eV with a Fermi–Dirac smearing of 0.1 eV. In a small cell of 64 sites, r²SCAN relaxed each defect from one or more shaken starts with no symmetry, and the lowest end was searched for lower electronic and magnetic states in each functional but LAK, which is run without spin, and only where r²SCAN finds no moment. A moment that gains under 0.01 eV is dropped. That form, and up to two within 0.2 eV of it, were then relaxed with their symmetry held in a large cell of 216 sites at the crystal's own lattice, which chose between them. The resistivity is that of a lone defect in the infinite metal, to all orders in the large cell's self-consistent potential (on 4×4×4 k-points), and is averaged over its equivalent sites and orientations. One at.% is one defect for each 100 of the crystal's atoms. PBEsol, RPBE and LAK take the same structure, scaled to their own volume of the crystal. It's the cold, dilute limit, with no phonons, clusters or Kondo effect, and with no spin–orbit coupling unless that is named.", "our tests": "In our r²SCAN tests on about ten symmetric defects in six good metals, a denser mesh or a smearing of 0.04 eV changed the resistivity by at most 2%, and a cell of half the size by at most 4% (or 5% for one very weak scatterer). On 28 impurities' places, about twice as many fresh starts of the same kinds found nothing lower by more than about 0.01 eV, but other kinds of start often did. The functionals' spread is no bound on the error. Where H, B, C, N, O, F, P, S, Cl or Ar stands for a host atom, it was also searched from farther off that site. That found a lower form or pair at about one site in five, as their records say. Other guests had that search only in a few roomy hosts. About 600 of the searched sites also had a wider search in VASP, which led to a still lower form or pair at about 4% of them, so some of the rest probably have one too.", "lab check": "This method passed its lab check on elemental metals. The main method differed from the measured residual resistivities of 67 solutes and vacancies, in 12 elemental metals, by 30% on average, where our limit for passing is 35%. The 6 vacancies were off by a factor of 1.6 on average (5 too high), and the 12 solutes in cobalt by a factor of 1.6 on average (11 too low). The worst was a magnetic solute, too low by a factor of 4.9 in r²SCAN, but within a quarter in three other functionals. The main method differed from 6 less certain values, among them Ru's only two, by a factor of 2.3 on average. We found no measurement for Rh, Ir or a compound.", "host": {"formula": "Mo", "structure": "bcc", "space group": "Im-3m (229)", "a, b and c in r²SCAN, Å": [3.151, 3.151, 3.151]}, "defects": [{"defect": "Zr on the Mo site", "the added resistivity in the dilute limit, in µΩ·cm per at.%, as a mean over directions": {"r²SCAN": 1.21, "PBEsol": 1.1, "RPBE": 1.14, "LAK": 1.42}, "the methods' range, as % of their mean": 26, "that resistivity from the small cell, in r²SCAN": {"relaxed": 1.17, "with the host's atoms left on their sites": 0.98}, "the relaxed defect, in r²SCAN": {"nearest atoms' distances from it, Å (and those of their sites in the perfect crystal)": ["8 Mo at 2.78 (2.73)", "6 Mo at 3.17 (3.15)"], "largest move of a host atom, Å": 0.05, "swelling of the crystal at a fixed number of sites, Å³, from the stress": 4.9, "Bader charge, e": 1.2}, "search": {"starts": 1}}], "series": ["The resistivity of Zr in place of an atom in conductors for wiring", "The resistivity of foreign atoms on the Mo site of Mo"], "structures, in r²SCAN": {"crystal": {"primitive vectors, Å": [[-1.5755, 1.5755, 1.5755], [1.5755, -1.5755, 1.5755], [1.5755, 1.5755, -1.5755]], "atoms, Å": ["Mo 0 0 0"], "supercell, in primitive vectors": [[6, 0, 0], [0, 6, 0], [0, 0, 6]]}, "Zr on the Mo site": {"place in the crystal, Å": [0.0, 0.0, 0.0], "nearest atoms, from there": ["Zr 0 0 0", "Mo 1.606 1.606 -1.606", "Mo -1.606 -1.606 1.606", "Mo 1.606 -1.606 1.606", "Mo -1.606 1.606 -1.606", "Mo -1.606 1.606 1.606", "Mo 1.606 1.606 1.606", "Mo 1.606 -1.606 -1.606", "Mo -1.606 -1.606 -1.606", "Mo 3.17 0 0", "Mo -3.17 0 0", "Mo 0 3.17 0", "Mo 0 0 3.17", "Mo 0 -3.17 0", "Mo 0 0 -3.17", "Mo 0 -3.159 3.159", "Mo 0 3.159 -3.159", "Mo -3.159 0 3.159", "Mo 3.159 3.159 0", "Mo 3.159 0 3.159", "Mo -3.159 3.159 0", "Mo 0 3.159 3.159", "Mo 0 -3.159 -3.159", "Mo 3.159 0 -3.159", "Mo 3.159 -3.159 0", "Mo -3.159 0 -3.159", "Mo -3.159 -3.159 0"]}}, "run_times": ["r²SCAN relaxation of the perfect crystal in our DFT code (1 atoms): 5 s on 8 vCPUs (AMD EPYC).", "r²SCAN relaxations from several starts, without symmetry, in our DFT code (64 atoms): 535 s on 16 vCPUs (AMD EPYC).", "r²SCAN search for lower electronic states in our DFT code (64 atoms): 582 s on 16 vCPUs (AMD EPYC).", "PBEsol stresses of the perfect crystal, for its volume, in our DFT code (1 atoms): 10 s on 8 vCPUs (AMD EPYC).", "PBEsol search for lower electronic states in our DFT code (64 atoms): 137 s on 16 vCPUs (AMD EPYC).", "RPBE stresses of the perfect crystal, for its volume, in our DFT code (1 atoms): 6 s on 8 vCPUs (AMD EPYC).", "RPBE search for lower electronic states in our DFT code (64 atoms): 238 s on 16 vCPUs (AMD EPYC).", "r²SCAN relaxation in our DFT code (216 atoms): 122 s on 16 vCPUs (AMD EPYC).", "r²SCAN residual resistivity in our DFT code, 3 runs (64 to 216 atoms): 34 to 491 s each on 16 vCPUs (AMD EPYC).", "PBEsol residual resistivity in our DFT code (216 atoms): 338 s on 16 vCPUs (AMD EPYC).", "RPBE residual resistivity in our DFT code (216 atoms): 292 s on 16 vCPUs (AMD EPYC).", "LAK stresses of the perfect crystal, for its volume, in our DFT code (1 atoms): 7 s on 8 vCPUs (AMD EPYC).", "LAK residual resistivity in our DFT code, in which at least one calculation stopped for want of memory: 387 s on 16 vCPUs (Intel Xeon).", "LAK residual resistivity in our DFT code (216 atoms): 33 s on one H100.", "r²SCAN single point on the perfect supercell in our DFT code, 2 runs (64 to 216 atoms): 11 to 58 s each on 16 vCPUs (AMD EPYC).", "PBEsol single point on the perfect supercell in our DFT code (216 atoms): 51 s on 16 vCPUs (AMD EPYC).", "RPBE single point on the perfect supercell in our DFT code (216 atoms): 58 s on 16 vCPUs (AMD EPYC).", "r²SCAN stresses of the perfect crystal, for its volume, in our DFT code (1 atoms): 6 s on 8 vCPUs (AMD EPYC)."]}